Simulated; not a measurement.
{"series": "Wet etching by water, helped by H₃PO₄, with 3 further water molecules: SiF₃ bound to a metal through O", "what_changes": "the group that leaves", "about": "These values are gathered from the members' own records, and the series may have further members that aren't given here. A pair of members is compared in the methods that have both. The methods disagree on it if two put it in opposite orders, each by more than any stated margin, and it's otherwise too close to tell if one is within that margin. Signs are counted likewise. A percentage is null where the mean size is within the margin. Agreement between methods doesn't show that they're right.", "quantities": [{"quantity": "the free-energy barrier at 25 °C, in kJ/mol, as the largest rise from the separate reactants, their complex or an intermediate", "methods_and_checks": ["Each cluster is a free molecule, whose name gives the bond that breaks after a dash, or as atoms 1 and 2 of its SMILES, and one step's rate isn't a film's etch rate. The functionals' values are def2-TZVPD single points by PySCF 2.15.1, in SMD water unless another continuum is named, on B3LYP-D4's structures, which a learned potential proposed, and with B3LYP-D4's vibrations. Any CCSD(T) is Psi4 1.11's DLPNO, with MP2's correction to the basis limit and ωB97M-V's solvation. The separate reactants are the cluster alone, and the etchant with its waters, each at 1 mol/L but for water, which is pure. Every method's barrier is along the path whose top is the lowest found by ωB97M-V, though it may start from a minimum beside that path, and every method's highest free energy is on that same path, which needn't be the lowest by the other methods. These calculations missed their check against measurements. ωB97M-V's barriers are 13 kJ/mol (17%) off on average for molecules in water, and order 49 of 53 clearly different pairs rightly, but its differences are about as far off as the measured ones are large. Against films' etch rates it's 27 kJ/mol (30%) off for Si, Ge and their compounds, and 44 (54%) too low for metals' oxides. It orders only 24 of 35 clear pairs of films rightly, and wrongly makes nitride faster than silica in dilute HF, and Ge slower than Si in H₂O₂.", "A metal starts with at most four neighbours here, fewer than it has in many solids, and so may react far more easily than its film. Its levels include its uptake of water, which is taken to be fast, so they aren't like for like with a nonmetal's. It can take up only the case's own few waters, which it shares with any second metal, so it may still have too few.", "Water's own path also runs in such a bath, so a barrier above water's doesn't mean that this etchant slows the step."], "members": [{"member": "SiF₃–OAl(OH)₂(H₂O)", "note": "Associative.", "ωB97M-V": 45.3, "PBE0-D3(BJ)": 57.8, "r²SCAN-D4": 50.0, "LC-ωPBE-D3(BJ)": 47.1}, {"member": "SiF₃–OAl(OH)₃⁻", "note": "Associative. Its record lists a doubt.", "ωB97M-V": 37.0, "PBE0-D3(BJ)": 53.9, "r²SCAN-D4": 41.0, "LC-ωPBE-D3(BJ)": 40.2, "ωB97M-V in C-PCM": 45.3}, {"member": "SiF₃–OGa(OH)₂(H₂O)", "note": "Associative. Its record lists a doubt.", "ωB97M-V": 31.4, "PBE0-D3(BJ)": 44.6, "r²SCAN-D4": 35.7, "LC-ωPBE-D3(BJ)": 38.2, "ωB97M-V in C-PCM": 38.2}, {"member": "SiF₃–OTi(OH)₃", "note": "Associative. Its record lists a doubt.", "ωB97M-V": 53.9, "r²SCAN-D4": 53.5, "LC-ωPBE-D3(BJ)": 50.8, "ωB97M-V in C-PCM": 62.5}, {"member": "SiF₃–OZr(OH)₃", "note": "Associative.", "ωB97M-V": 42.7, "PBE0-D3(BJ)": 41.9, "r²SCAN-D4": 36.0, "LC-ωPBE-D3(BJ)": 49.5, "ωB97M-V in C-PCM": 36.8}, {"member": "SiF₃–OHf(OH)₃", "note": "Associative.", "ωB97M-V": 51.4, "r²SCAN-D4": 46.9, "LC-ωPBE-D3(BJ)": 52.9}]}, {"quantity": "the path's highest free energy above the separate reactants at 25 °C, in kJ/mol", "methods_and_checks": ["Each cluster is a free molecule, whose name gives the bond that breaks after a dash, or as atoms 1 and 2 of its SMILES, and one step's rate isn't a film's etch rate. The functionals' values are def2-TZVPD single points by PySCF 2.15.1, in SMD water unless another continuum is named, on B3LYP-D4's structures, which a learned potential proposed, and with B3LYP-D4's vibrations. Any CCSD(T) is Psi4 1.11's DLPNO, with MP2's correction to the basis limit and ωB97M-V's solvation. The separate reactants are the cluster alone, and the etchant with its waters, each at 1 mol/L but for water, which is pure. Every method's barrier is along the path whose top is the lowest found by ωB97M-V, though it may start from a minimum beside that path, and every method's highest free energy is on that same path, which needn't be the lowest by the other methods. These calculations missed their check against measurements. ωB97M-V's barriers are 13 kJ/mol (17%) off on average for molecules in water, and order 49 of 53 clearly different pairs rightly, but its differences are about as far off as the measured ones are large. Against films' etch rates it's 27 kJ/mol (30%) off for Si, Ge and their compounds, and 44 (54%) too low for metals' oxides. It orders only 24 of 35 clear pairs of films rightly, and wrongly makes nitride faster than silica in dilute HF, and Ge slower than Si in H₂O₂.", "A metal starts with at most four neighbours here, fewer than it has in many solids, and so may react far more easily than its film. Its levels include its uptake of water, which is taken to be fast, so they aren't like for like with a nonmetal's. It can take up only the case's own few waters, which it shares with any second metal, so it may still have too few.", "Water's own path also runs in such a bath, so a barrier above water's doesn't mean that this etchant slows the step."], "members": [{"member": "SiF₃–OAl(OH)₂(H₂O)", "ωB97M-V": 10.2, "PBE0-D3(BJ)": 22.6, "r²SCAN-D4": 1.1, "LC-ωPBE-D3(BJ)": 8.0}, {"member": "SiF₃–OAl(OH)₃⁻", "ωB97M-V": 32.4, "PBE0-D3(BJ)": 42.7, "r²SCAN-D4": 25.0, "LC-ωPBE-D3(BJ)": 32.6, "ωB97M-V in C-PCM": 41.3}, {"member": "SiF₃–OGa(OH)₂(H₂O)", "ωB97M-V": 9.8, "PBE0-D3(BJ)": 17.8, "r²SCAN-D4": -0.6, "LC-ωPBE-D3(BJ)": 17.1, "ωB97M-V in C-PCM": 15.0}, {"member": "SiF₃–OTi(OH)₃", "ωB97M-V": 33.1, "PBE0-D3(BJ)": 52.0, "r²SCAN-D4": 33.5, "LC-ωPBE-D3(BJ)": 32.7, "ωB97M-V in C-PCM": 40.1}, {"member": "SiF₃–OZr(OH)₃", "ωB97M-V": -10.8, "PBE0-D3(BJ)": 4.8, "r²SCAN-D4": -12.8, "LC-ωPBE-D3(BJ)": -5.1, "ωB97M-V in C-PCM": -19.0}, {"member": "SiF₃–OHf(OH)₃", "ωB97M-V": -19.9, "r²SCAN-D4": -18.3, "LC-ωPBE-D3(BJ)": -17.8}]}]}